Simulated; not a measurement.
{"formula": "Cs2Li2FeO4", "space_group": "P-1", "property": "refractive index and optical absorption", "method": {"name": "r²SCAN+U by independent particles, moved to HSE06's gap, without excitons, local fields, phonons or spin–orbit coupling", "program": "dft", "known_error": "We have no test on magnets, and in our tests on 54 other crystals with direct gaps over 1.2 eV, it missed the refractive index measured below the gap by 3% on average."}, "notes": ["The onsets share the error of HSE06's gap. In our tests on 44 magnetic insulators of 3d metals, HSE06 missed the measured gap, mostly an edge of absorption, by 0.7 eV on average, and was usually too wide.", "The remaining notes are on the crystal's structure and ground state.", "In our tests on oxides, the gap in r²SCAN with a U missed measured ones by 0.5 eV on average, and was about as often too wide as too narrow.", "r²SCAN+U can choose the wrong magnetic order, or give one to a crystal that really has none."], "caution": "Some of these results are doubtful; see the notes after them.", "values": {"refractive_index_at_long_wavelengths": 1.88, "electronic_permittivity": 3.54, "refractive_index_at_589_nm": 1.99, "refractive_index_at_589_nm_by_polarisation": {"at 27° from a": 1.85, "at 25° from b": 2.05, "at 15° from c": 2.07}, "birefringence_at_long_wavelengths": 0.154, "birefringence_at_589_nm": 0.221, "abbe_number": null, "onset_of_direct_absorption_at_1_per_μm_eV": 2.54, "onset_above_band_gap_eV": 0.01, "onset_of_direct_absorption_at_10_per_μm_eV": 2.6, "direct_absorption_at_589_nm_per_μm": 0, "efficiency_of_an_ideal_solar_cell_0.5_μm_thick_by_direct_absorption_percent": 10.4}, "structure": {"cell": {"a": 5.678, "b": 5.829, "c": 9.38, "alpha": 75.83, "beta": 81.54, "gamma": 85.68}, "sites": [["Cs", "2i", 0.1595, 0.0124, 0.2867], ["Cs", "2i", 0.2639, 0.7095, 0.9858], ["Li", "2i", 0.1863, 0.4144, 0.4457], ["Li", "2i", 0.4064, 0.8108, 0.5805], ["Fe", "2i", 0.3234, 0.3699, 0.7038], ["O", "2i", 0.1474, 0.6036, 0.5904], ["O", "2i", 0.2508, 0.2174, 0.8894], ["O", "2i", 0.3384, 0.1451, 0.5942], ["O", "2i", 0.4422, 0.4506, 0.2813]], "relaxed_in": "r²SCAN+U (U = 2.5 eV on Fe)", "starting_structure": "a guess, made by putting other elements into another crystal's structure, and relaxing or resizing it with learned potentials"}, "ground_state": {"method": "r²SCAN+U", "program": "dft", "energy_above_hull_meV_per_atom": 1, "magnetic_order": "antiferromagnetic"}, "notes_on_the_results": {"notes": ["Every transition is moved up by 1.29 eV, which makes the least direct gap 2.54 eV, as in HSE06. That is also its band gap, to within 0.02 eV.", "The transition across r²SCAN+U's least direct gap is weak: its Kane energy 2|p|²/m is 0.05 eV, as a mean over polarisations. No transition at that point up to 3.0 eV higher has a mean Kane energy of 1 eV. But absorption is strong just above that gap, so the transition across the least direct gap doesn't describe the edge.", "The polarisations' onsets lie close together: their spread, from where one reaches 1 per μm to where all do, is 0.08 eV.", "Up to 10 eV, the mean ε₂, smoothed by 0.1 eV, has 6 peaks, of which the lowest in energy and the most prominent are 1.5 at 2.7 eV, 1.3 at 3.8 eV, 3.0 at 5.3 eV and 3.6 at 8.2 eV.", "The mean index rises by 0.4167 from 656 to 486 nm, for an Abbe number of 2.4, which doesn't count, since the crystal absorbs at or near those wavelengths.", "Sunlight (AM1.5G) offers 5.8 mA/cm² above the band gap of 2.53 eV, of which a film 500 nm thick on a mirror, with no reflection at its front, absorbs 5.1. With only the radiative loss of a perfect absorber with that gap, a film's efficiency would be 10.4%. That is as uncertain as the absorption near the edge.", "The shift exceeds the gap that it corrects, so the strength of the absorption near the edge is uncertain. Where that absorption is strong, the index is uncertain too, even at long wavelengths. In a magnet one shift for all transitions is crude, and those within an ion's own shell, which colour many such crystals, are missing."]}, "run_times": {"this_property": ["HSE06 single point with band energies (36 atoms, 16 k-points, bands at 5 k-points, spin-polarised): 87 s on 32 vCPUs (AMD EPYC).", "r²SCAN+U single point with independent-particle optics (36 atoms, 80 k-points, 269 bands, k·p interpolation between the k-points, spin-polarised): 4.3 min on 16 vCPUs (Intel Xeon).", "r²SCAN+U single point with independent-particle optics (36 atoms, 80 k-points, 1 k-point for the optics, 68 empty bands, spin-polarised): 5.3 min on 16 vCPUs (Intel Xeon).", "Together these used 3.3 vCPU-hours."]}}